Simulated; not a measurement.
{"formula": "SrIr2In5", "space_group": "Immm", "property": "optical response and colour of a metal", "method": {"name": "r²SCAN", "program": "dft", "known_error": "In our tests on 21 metals, its reflectance near 633 nm missed the measured one by 4 percentage points in the median, but by 19 to 28 in copper, TiN and AuAl₂, and in an earlier test by 38 in VN."}, "notes": ["The spectrum is that of independent particles, without local fields or spin–orbit coupling. The free electrons' damping isn't calculated, but taken as 0.1 eV. The transitions between bands are smeared by 0.1 eV, and their lifetimes, which would smooth peaks and dips, are left out.", "A reflectance is a flat surface's at normal incidence, and the colour is that of its mirror reflection in daylight. They and ε are means over polarisations. The film is free-standing and has that mean ε, and the sunlight is AM1.5G. The sphere is far smaller than the wavelength, and a value for a range is a mean over photon energy. The dip is the lowest clear local minimum from 390 to 750 nm, and its place is only rough.", "The lowest plasmon is taken as the first energy at which ε₁ rises through zero with an ε₂ under 2, or under 5 if that zero is sharp. The strongest peak of energy loss can lie far higher. Over 8 eV ε₁ often grazes zero, so the plasmon can be many eV wide, and another zero could have counted. Its energy hasn't been tested against measurement."], "values": {"unscreened_plasma_energy_of_free_electrons_eV": 4.19, "least_unscreened_plasma_energy_over_polarisations_eV": 3.87, "polarisation_of_plasmon_and_onset": "along a", "lowest_plasmon_eV": 12.14, "interband_onset_eV": null, "reflectance_percent": {"450 nm": 45, "550 nm": 59, "633 nm": 57, "650 nm": 57}, "permittivity_at_633_nm": {"ε1": -3.5, "ε2": 20}, "dip_in_reflectance": {"wavelength_nm": 700, "reflectance_percent": 54}, "interband_ε2": {"0.5 eV": 51, "0.75 eV": 43, "1 eV": 31, "1.25 eV": 27, "1.5 eV": 19, "2 eV": 19, "3 eV": 8.5, "5 eV": 6.2}, "plasmonic_quality_−ε1/ε2_at_633_nm": 0.18, "colour_CIELAB": {"L*": 81, "a*": -6, "b*": 11, "C*": 12}, "sunlight_absorbed_by_an_opaque_piece_percent": 41, "daylight_through_a_10_nm_film_percent": 27, "width_of_hyperbolic_range_eV": 0.0, "absorption_of_a_small_sphere_in_water_um2_per_um3": {"400 to 700 nm": 21, "700 to 1350 nm": 6.1}, "mean_interband_ε2_from_800_to_2500_nm": 33}, "structure": {"cell": {"a": 4.271, "b": 7.929, "c": 11.071}, "sites": [["Sr", "2a", 0, 0, 0], ["Ir", "4j", 0.5, 0, 0.2655], ["In", "2d", 0.5, 0, 0.5], ["In", "8l", 0, 0.2009, 0.3464]], "relaxed_in": "r²SCAN", "starting_structure": "a calculated one from the Alexandria database"}, "ground_state": {"method": "r²SCAN", "program": "dft", "energy_above_hull_meV_per_atom": 23, "magnetic_order": "none"}, "notes_on_the_results": {"notes": ["The free electrons' plasma energy is 4.19 eV (4.7 along a, 3.9 along b and 3.9 along c). The plasmon is given for light polarised along a, where the crystal conducts best. That polarisation's ε₁ first rises through zero at 2.85 eV, but with an ε₂ of 7.1 that is too damped to count as a plasmon. The lowest zero that is sharp, or has little loss, is the plasmon at 12.14 eV.", "Up to 8 eV, the mean ε₂ of the transitions between bands has a local peak of 12 at 3.8 eV. For light polarised along a, the ε₂ of the transitions between bands is already over 1 at 0.3 eV, the lowest energy that is looked at, so no onset is given. A clear window, in which it stays under 1 just above the plasmon, is looked for only where the plasmon lies under 5 eV.", "At 633 nm, by axis, ε is −3.0 + 18i along a, −10 + 22i along b and 2.5 + 19i along c. Depending on the polarisation, it reflects 55% along a, 65% along b and 51% along c, a contrast of 15 points by the unrounded values.", "Between 0.5 and 5 eV, a small sphere of it in water absorbs with its most prominent peak at 2.72 eV, where its cross-section for each volume is 34 μm² per μm³ and ε is −2.0 + 7.3i for the polarisation that absorbs most. By 5 eV that cross-section has risen further, to 78. The sphere's plasmon needs ε₁ near −3.5 and a small ε₂.", "From 1.47 eV to 2.20 eV, ε₁ is negative for one polarisation and positive for another, and that is the widest of several such stretches. But to count as hyperbolic it has to be larger in size than ε₂ in both, and no such range is 0.05 eV wide. Within that stretch it comes nearest at 1.80 eV, where ε is −1.4 + 19i along a, −6.1 + 22i along b and 4.2 + 18i along c."]}, "run_times": {"this_property": ["r²SCAN single point with independent-particle optics (8 atoms, 320 k-points, 68 empty bands, k·p interpolation between the k-points): 69 min on 4 vCPUs (AMD EPYC)."]}}